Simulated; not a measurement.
{"formula": "Mo3Fe", "space_group": "Cmmm", "property": "electric field gradients and quadrupole couplings", "method": {"name": "r²SCAN", "program": "dft", "known_error": "In our tests on 74 crystals, none a known magnet or with a U, 83 quadrupole couplings lay typically 10% from the measured ones, but small ones can be far off, and in four salts with nearly degenerate d orbitals Fe's Mössbauer splittings were mostly 1.6 to 3 times too large."}, "notes": ["The gradients are for atoms at rest. Vzz is the tensor's principal value of largest size. A coupling is the size of eQVzz/h, for the isotope's tabulated quadrupole moment Q (Stone, IAEA, INDC(NDS)-0833, 2021). A site's number counts its element's sites in the structure's order.", "The gradients are those of the magnetic state, whose order, uneven filling of the orbitals or slight distortion can give a site a gradient or an asymmetry that the structure's symmetry forbids. Where it makes a site's atoms differ, the largest is given. An NQR line leaves out the hyperfine field of that order, which would split it.", "The remaining notes are on the crystal's structure and ground state.", "r²SCAN puts the magnetic metals Cr, Fe and Co too low in energy beside many of their compounds, so one that has been made can seem unstable, most of all where that element is among its competing phases.", "r²SCAN can give a metal moments that are too large, or that the real one lacks, and can choose the wrong order."], "caution": "Some of these results are doubtful; see the notes after them.", "values": {"sites": {"Mo1": {"Vzz_1e21_V_per_m2": 1.07, "asymmetry": 0.8, "Vzz_axis": "along b", "isotope": "95Mo", "quadrupole_coupling_size_MHz": 0.571, "highest_NQR_line_MHz": 0.156}, "Mo2": {"Vzz_1e21_V_per_m2": -1.16, "asymmetry": 0.26, "Vzz_axis": "along a", "isotope": "95Mo", "quadrupole_coupling_size_MHz": 0.618, "highest_NQR_line_MHz": 0.183}, "Fe": {"Vzz_1e21_V_per_m2": -1.47, "asymmetry": 0.77}}}, "structure": {"cell": {"a": 3.147, "b": 4.322, "c": 8.681}, "sites": [["Mo", "2a", 0, 0, 0], ["Mo", "4l", 0, 0.5, 0.2594], ["Fe", "2d", 0, 0, 0.5]], "relaxed_in": "r²SCAN", "starting_structure": "a calculated one from the Alexandria database"}, "ground_state": {"method": "r²SCAN", "program": "dft", "energy_above_hull_meV_per_atom": 83, "magnetic_order": "antiferromagnetic"}, "notes_on_the_results": {"notes": ["At Mo1, a coarser mesh of k-points changes the gradient by 8%.", "At Mo2, a coarser mesh of k-points changes the gradient by 6%.", "By Löwdin's projections, Mo1's d orbitals hold 5.24 electrons, and dxy + dx²−y² − (dxz + dyz)/2 − dz² is −0.01, with z along the axis of Vzz; Mo2's d orbitals hold 5.34 electrons, and dxy + dx²−y² − (dxz + dyz)/2 − dz² is −0.03, with z along the axis of Vzz. These counts move charge from anions to cations, so they compare only between sites with like neighbours, and to about 0.03 electron. A positive imbalance makes Vzz more positive, but uneven p orbitals, which aren't counted, often outweigh it.", "At Fe, a coarser mesh of k-points may change the gradient by up to a quarter, or by 0.04 × 10²¹ V/m² where it is small.", "Where the asymmetry is near 1, Vzz's sign and axis say little."]}, "run_times": {"this_property": ["r²SCAN single point with electric field gradients, 2 runs (8 atoms, spin-polarised): 25 s (1,728 k-points) and 46 s (3,600 k-points) on 16 vCPUs (AMD EPYC).", "r²SCAN single point (8 atoms, 972 k-points, spin-polarised): 30 s on 16 vCPUs (Intel Xeon).", "Together these used 27 vCPU-minutes."]}}